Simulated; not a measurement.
{"formula": "C10H8ClN3O2Zn", "space_group": "P-1", "property": "refractive index and optical absorption", "method": {"name": "r²SCAN+rVV10 by independent particles, moved to HSE06's gap, without excitons, local fields, phonons or spin–orbit coupling", "program": "dft", "known_error": "In our tests on three crystals of molecules or rare-gas atoms the refractive index was 6 to 9% too high, partly because their relaxed cells are denser than the measured ones."}, "notes": ["Local fields, which are strong in a molecule or a molecular ion, would lower the index most along its bonds, and can halve the birefringence, though they hardly changed a carbonate's.", "The onsets rest on HSE06's gap, which is too narrow in such crystals, and leave out excitons, which lower a real edge and so take back much of that error, or reverse it. In our two tests, that gap lay 0.3 and 0.4 eV above the measured edge of absorption.", "Coordinates of k are in the reciprocal axes of the conventional cell.", "The remaining notes are on the crystal's structure and ground state.", "In a crystal of molecules, the gap in r²SCAN+rVV10 was typically 35 to 45% narrower than by G₀W₀ in our tests."], "structure": {"cell": {"a": 7.616, "b": 7.869, "c": 9.241, "alpha": 93.67, "beta": 107.18, "gamma": 100.36}, "sites": [["Zn", "2i", 0.1665, 0.0962, 0.1826], ["C", "2i", 0.1108, 0.7228, 0.9464], ["C", "2i", 0.1431, 0.295, 0.4815], ["C", "2i", 0.1665, 0.3216, 0.6366], ["C", "2i", 0.227, 0.1959, 0.727], ["C", "2i", 0.24, 0.0331, 0.5043], ["C", "2i", 0.2647, 0.0494, 0.6603], ["C", "2i", 0.2755, 0.885, 0.4238], ["C", "2i", 0.2862, 0.6987, 0.0687], ["C", "2i", 0.3335, 0.7329, 0.4708], ["C", "2i", 0.3387, 0.6426, 0.3394], ["O", "2i", 0.0228, 0.6038, 0.8441], ["O", "2i", 0.0727, 0.8759, 0.9568], ["N", "2i", 0.1791, 0.1544, 0.4161], ["N", "2i", 0.2477, 0.8859, 0.2738], ["N", "2i", 0.2855, 0.7376, 0.224], ["H", "2i", 0.0927, 0.3862, 0.4044], ["H", "2i", 0.135, 0.4365, 0.6861], ["H", "2i", 0.2449, 0.2119, 0.8484], ["H", "2i", 0.3024, 0.5646, 0.0557], ["H", "2i", 0.3132, 0.9487, 0.727], ["H", "2i", 0.3694, 0.6955, 0.5844], ["H", "2i", 0.3738, 0.5187, 0.317], ["H", "2i", 0.4068, 0.7845, 0.0521], ["Cl", "2i", 0.413, 0.2654, 0.1413]], "relaxed_in": "r²SCAN+rVV10", "starting_structure": "a measured one from the Crystallography Open Database"}, "values": {"refractive_index_at_long_wavelengths": 1.81, "electronic_permittivity": 3.26, "refractive_index_at_589_nm": 1.86, "refractive_index_at_589_nm_by_polarisation": {"at 29° from a": 1.59, "at 39° from c": 1.88, "at 42° from b": 2.08}, "birefringence_at_long_wavelengths": 0.413, "birefringence_at_589_nm": 0.49, "abbe_number": 18, "onset_of_direct_absorption_at_1_per_μm_eV": 3.84, "onset_above_band_gap_eV": 0.01, "onset_of_direct_absorption_at_10_per_μm_eV": 3.85, "direct_absorption_at_589_nm_per_μm": 0, "efficiency_of_an_ideal_solar_cell_0.5_μm_thick_by_direct_absorption_percent": 0.2}, "ground_state": {"method": "r²SCAN+rVV10", "program": "dft", "energy_above_hull_meV_per_atom": 219, "magnetic_order": "none"}, "notes_on_the_results": {"notes": ["Every transition is moved up by 0.79 eV, which makes the least direct gap 3.84 eV, as in HSE06. That is also its band gap, to within 0.02 eV.", "The transition across r²SCAN+rVV10's least direct gap, at the zone-boundary point k = (0.5, 0, 0), is allowed: its Kane energy 2|p|²/m is 1.11 eV, as a mean over polarisations.", "Some polarisation reaches 1 per μm at 3.84 eV, and at 4.67 eV all of them do, a spread of 0.83 eV. The first polarisation lies at 40° from b and the last at 35° from a, 89° apart. In between, the strongest absorption falls back to 0.26 per μm, at 4.38 eV.", "Up to 11 eV, the mean ε₂, smoothed by 0.1 eV, has 7 peaks, of which the lowest in energy and the most prominent are 2.8 at 4.0 eV, 2.4 at 4.6 eV, 2.8 at 6.7 eV and 2.0 at 7.5 eV.", "The remaining notes are on the crystal's structure and ground state.", "Its volume ends 6% smaller than in the measured structure from which it began. The calculation leaves out thermal and zero-point expansion."]}, "run_times": {"this_property": ["HSE06 single point with band energies (50 atoms, 12 k-points, bands at 7 k-points): 28 s on 16 vCPUs (Intel Xeon).", "r²SCAN+rVV10 single point with independent-particle optics (50 atoms, 36 k-points, 218 bands, k·p interpolation between the k-points): 58 s on 16 vCPUs (Intel Xeon).", "r²SCAN+rVV10 single point with independent-particle optics (50 atoms, 36 k-points, 1 k-point for the optics, 71 empty bands): 27 s on 16 vCPUs (Intel Xeon).", "Together these used 30 vCPU-minutes."]}}